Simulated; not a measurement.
{"formula": "VP2H8Br6", "space_group": "I4/m", "property": "effective masses", "method": {"name": "r²SCAN+rVV10 without spin–orbit coupling or phonons, as the bare bands' conductivity masses, averaged over each edge's carriers at 300 K", "program": "The DFT code and BoltzTraP2 26.3.1"}, "notes": ["A carrier's mass is the harmonic mean over directions.", "The distance to the next band is the least at one k-point, among the states within 0.1 eV of the edge.", "A density-of-states mass is that of one band with both spins which would hold as many carriers.", "The moments are held in their order, which a real crystal may have lost at 300 K. Another order, even of nearly the same energy, can halve or double a heavy mass.", "Coordinates of k are in the reciprocal axes of the conventional cell.", "The remaining notes are on the crystal's structure and ground state.", "Without a U, the gap in r²SCAN+rVV10 of a compound with moments on an open d shell can be several times too narrow.", "r²SCAN+rVV10 can choose the wrong magnetic order, or give one to a crystal that really has none."], "caution": "Some of these results are doubtful; see the notes after them.", "values": {"electron_mass_mₑ": 3.4, "electron_masses_by_direction_mₑ": {"in the ab plane": 3.8, "along c": 2.8}, "electron_density_of_states_mass_mₑ": 3.3, "effective_density_of_conduction_states_at_300_K_per_cm3": 1.5e+20, "conduction_bottom_at": "zone-boundary point k = (0.5, 0.5, 0)", "distance_to_the_next_conduction_band_of_its_spin_eV": 0.0, "distance_to_the_conduction_bottom_of_the_other_spin_eV": 0.8, "hole_mass_mₑ": 6.6, "hole_masses_by_direction_mₑ": {"in the ab plane": 8.6, "along c": 4.5}, "hole_density_of_states_mass_mₑ": 3.7, "effective_density_of_valence_states_at_300_K_per_cm3": 1.8e+20, "valence_top_at": "Γ", "distance_to_the_next_valence_band_of_its_spin_eV": 0.25, "distance_to_the_valence_top_of_the_other_spin_eV": 0.3}, "structure": {"cell": {"a": 7.821, "c": 9.716}, "sites": [["V", "2a", 0, 0, 0], ["P", "4d", 0, 0.5, 0.25], ["H", "16i", 0.095, 0.388, 0.3327], ["Br", "4e", 0, 0, 0.2476], ["Br", "8h", 0.1917, 0.2611, 0]], "relaxed_in": "r²SCAN+rVV10", "starting_structure": "a calculated one, made by putting other elements into a structure from the Materials Project or the Crystallography Open Database and relaxing it with the learned potential PET-OMat"}, "ground_state": {"method": "r²SCAN+rVV10", "program": "dft", "energy_above_hull_meV_per_atom": 0, "magnetic_order": "ferromagnetic", "kind_of_order_is_decided_in_this_method": false}, "notes_on_the_results": {"notes": ["The gap of these bands, 0.55 eV, is well under HSE06's, 1.76, but HSE06 can overstate the gaps of such compounds, so either may be the nearer.", "The real crystal may be a metal, without these band edges.", "The remaining notes are on the crystal's structure and ground state.", "The magnetic order is undecided, since the lowest states are too close to rank with confidence. The spins lie 7.4 Å or more apart and hardly couple, so they would be paramagnetic at all but the lowest temperatures.", "The gap depends on the order: in r²SCAN+rVV10 and on the same k-points, another state, with opposed spins and no net moment, has a gap that is 0.07 eV wider."], "on_the_method": {"known_error": "We have no test on magnets or on crystals of molecules or on bands as narrow as its electrons' and holes', whose masses depend strongly on the functional, and whose real carriers often hop as small polarons."}}, "run_times": {"this_property": ["r²SCAN+rVV10 single point with band energies, 5 runs (17 atoms, 128 k-points, spin-polarised): from 10 s (bands at 32 k-points) to 31 s (bands at 320 k-points) on 16 vCPUs (Intel Xeon), summing to 1.8 min.", "BoltzTraP2, band interpolation and Boltzmann transport (17 atoms, 8 bands, 315 irreducible k-points): 6 s on 4 vCPUs (Intel Xeon).", "Together these used 28 vCPU-minutes."]}}